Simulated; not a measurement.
{"formula": "Na3CoO3", "space_group": "P-1", "property": "surface energy and band edges", "of": {"face": "(1 1 -2)", "termination": "Na, with O at 0.13 Å beneath it as cut"}, "method": {"name": "r²SCAN+U (U = 2.3 eV on Co) on a slab, with HSE06 for the band edges that are marked so", "program": "dft", "known_error": "Magnets with a gap are untested, and on ten faces of other crystals ionisation energies were on average 0.8 eV too low in r²SCAN and 0.4 eV off in HSE06, and up to 1.7 and 1.1 too low. No slab in those tests had a U."}, "notes": ["The slab was started in the crystal's magnetic order, and no other was tried at the face.", "The band edges are the crystal's own, and leave out the face's states in the gap.", "The moments are sizes, for each element's outermost atoms, however deep those lie. Each is within a sphere whose radius is about 0.4 of its atom's shortest bond, so a change in that bond at the face changes the value by that alone.", "The cut breaks 15.1 Na–O (2.24 to 2.48 Å) and 2.2 Co–O (1.98 Å) bonds per nm², for the two new faces together.", "The slab is bare and stoichiometric. A learned potential (PET-OMat) chose its cut and starting positions, from which r²SCAN+U relaxed it, with its middle held. A reconstruction may have been missed.", "The remaining notes are on the crystal's structure and ground state.", "In our tests on oxides, the gap in r²SCAN with a U missed measured ones by 0.5 eV on average, and was about as often too wide as too narrow.", "r²SCAN+U can choose the wrong magnetic order, or give one to a crystal that really has none."], "caution": "Some of these results are doubtful; see the notes after them.", "values": {"surface_energy_J_per_m2": 0.6, "ionisation_energy_eV": 3.88, "electron_affinity_eV": 1.67, "ionisation_energy_hse06_eV": 4.66, "electron_affinity_hse06_eV": 1.16, "gap_at_face_eV": 1.87, "filled_surface_states_above_valence_top_eV": 0.34, "tensile_surface_stress_averaged_over_directions_N_per_m": 0.3, "outer_atoms_move_out_from_slab_middle_A": {"Na": -0.28}, "moment_within_spheres_of_topmost_atoms_μB": {"Co": 2.69}, "their_moment_within_spheres_in_the_crystal_μB": {"Co": 2.75}}, "structure": {"cell": {"a": 5.69, "b": 5.878, "c": 6.325, "alpha": 64.38, "beta": 89.37, "gamma": 85.55}, "sites": [["Na", "2i", 0.0632, 0.245, 0.2561], ["Na", "2i", 0.357, 0.7293, 0.0201], ["Na", "2i", 0.4385, 0.7315, 0.5549], ["Co", "2i", 0.1404, 0.3086, 0.6905], ["O", "2i", 0.1945, 0.5758, 0.374], ["O", "2i", 0.2421, 0.0292, 0.6554], ["O", "2i", 0.2534, 0.4069, 0.8999]], "relaxed_in": "r²SCAN+U (U = 2.3 eV on Co)", "starting_structure": "a measured one from the Crystallography Open Database", "slab": {"atoms": 252, "thickness_A": 18.4, "surface_cell": {"a": 12.04, "b": 15.71, "gamma": 100.9}}}, "ground_state": {"method": "r²SCAN+U", "program": "dft", "energy_above_hull_meV_per_atom": 0, "magnetic_order": "antiferromagnetic"}, "notes_on_the_results": {"notes": ["Relaxing moves Na atoms by up to 1.9 Å, so the values are of a face that has rearranged, and may no longer end as it was cut.", "In HSE06 the crystal and the slab may have their open shells in different states, so its band edges are less sure.", "In the slab's middle, the orbitals that have a U started from the crystal's own filling. Near its faces they went on from a thinner slab's, which had started from that too. The free atoms were slightly shaken. Some or all of the outer Co ions ended in another filling than the crystal's. The outer ions' other fillings weren't searched, and one may lie lower.", "The remaining notes are on the crystal's structure and ground state.", "Learned potentials relaxed some other structures of this formula and put them higher, and DFT didn't calculate them, so one may still be lower."]}, "run_times": {"this_property": ["The learned potential PET-OMat, first guess at the structure, which DFT may not use (28 atoms): 16 s on 4 vCPUs (AMD EPYC).", "The learned potential PET-OMat, screening and relaxations of candidate slabs, 6 runs: from 8 s (at most 96 atoms) to 12 min (at most 200 atoms, 7 faces) on 16 vCPUs (AMD EPYC), summing to 29 min.", "r²SCAN+U relaxation in a fixed cell, 12 runs (spin-polarised): from 42 s (28 atoms, 40 k-points, 5 steps) to 8.8 min (168 atoms, 4 k-points, cell with vacuum, 5 steps) on 16 vCPUs (AMD EPYC), summing to 25 min.", "r²SCAN+U relaxation in a fixed cell (252 atoms, 4 k-points, spin-polarised, cell with vacuum, 6 steps): 10 min on 32 vCPUs (AMD EPYC).", "r²SCAN+U single point, 18 runs (spin-polarised): from 11 s (28 atoms, 40 k-points) to 8.6 min (252 atoms, 4 k-points, cell with vacuum) on 16 vCPUs (AMD EPYC), summing to 24 min.", "r²SCAN+U single point with band energies, 6 runs (spin-polarised): from 9 s (28 atoms, 24 k-points, bands at 1 k-point) to 29 min (252 atoms, 4 k-points, bands at 14 k-points, cell with vacuum) on 16 vCPUs (AMD EPYC), summing to 44 min.", "HSE06 single point with band energies (28 atoms, 24 k-points, bands at 2 k-points, spin-polarised): 60 s on 16 vCPUs (AMD EPYC).", "HSE06 single point, 2 runs (56 atoms, 4 k-points, spin-polarised, cell with vacuum): 72 to 76 min each on 16 vCPUs (AMD EPYC).", "HSE06 single point (168 atoms, 1 k-point, spin-polarised, cell with vacuum): 59 min on 32 vCPUs (Intel Xeon).", "HSE06 single point, unfinished, 2 runs (56 atoms, 6 k-points, spin-polarised, cell with vacuum): 5.0 h each on 16 vCPUs (AMD EPYC).", "Together these used 269 vCPU-hours.", "These runs were for 5 cuts of its faces together."]}}